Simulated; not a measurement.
{"formula": "C24H30N8O6S2", "space_group": "P-1", "property": "spin–orbit splittings at the band edges", "method": {"name": "r²SCAN with spin–orbit coupling", "program": "dft", "known_error": "In our tests on 11 semiconductors with no atom heavier than tellurium, r²SCAN's split-off energies were typically 5% under the measured ones (in Carrier and Wei, arXiv:cond-mat/0403409), while its gaps are usually too narrow, and its spin splittings have had only one test against measurement (Sakano et al., arXiv:1205.3005)."}, "notes": ["The bands, and so the gap, were made self-consistent with spin–orbit coupling, with no atom moved.", "The crystal has an inversion, which with time reversal keeps every level twofold, so no band's spins are split.", "Coordinates of k are in the reciprocal axes of the conventional cell."], "caution": "The crystal's structure or ground state is in some doubt; see the notes after the results.", "values": {"r²SCAN_gap_without_the_coupling_eV": 1.72, "r²SCAN_gap_with_the_coupling_eV": 1.72, "valence_top_at": "zone-boundary point k = (0.5, 0, −0.5)", "conduction_bottom_at": "zone-boundary point k = (0.5, 0, −0.5)", "valence_spin_splitting_meV": 0, "valence_spin_splitting_coefficient_α_eV_Å": 0, "conduction_spin_splitting_meV": 0, "conduction_spin_splitting_coefficient_α_eV_Å": 0}, "structure": {"cell": {"a": 6.119, "b": 7.272, "c": 15.337, "alpha": 93.8, "beta": 96.7, "gamma": 98.05}, "sites": [["C", "2i", 0.0295, 0.1276, 0.2495], ["C", "2i", 0.0602, 0.0712, 0.1646], ["C", "2i", 0.1049, 0.9163, 0.9052], ["C", "2i", 0.1662, 0.8042, 0.7353], ["C", "2i", 0.1604, 0.5913, 0.1899], ["C", "2i", 0.2834, 0.4419, 0.016], ["C", "2i", 0.3, 0.8472, 0.8895], ["C", "2i", 0.3308, 0.7901, 0.8042], ["C", "2i", 0.3571, 0.3781, 0.9392], ["C", "2i", 0.3562, 0.6393, 0.1606], ["C", "2i", 0.425, 0.566, 0.0788], ["C", "2i", 0.4466, 0.7448, 0.4096], ["H", "2i", 0.0305, 0.488, 0.1539], ["H", "2i", 0.1553, 0.1184, 0.3042], ["H", "2i", 0.1135, 0.3954, 0.0269], ["H", "2i", 0.1236, 0.6551, 0.2513], ["H", "2i", 0.1931, 0.8653, 0.4502], ["H", "2i", 0.2083, 0.0147, 0.151], ["H", "2i", 0.1875, 0.5379, 0.4122], ["H", "2i", 0.2438, 0.2834, 0.8912], ["H", "2i", 0.253, 0.3249, 0.6092], ["H", "2i", 0.258, 0.0862, 0.5918], ["H", "2i", 0.3985, 1.0145, 0.4105], ["H", "2i", 0.4256, 0.8393, 0.9446], ["H", "2i", 0.4454, 0.4645, 0.4095], ["H", "2i", 0.4806, 0.7352, 0.7911], ["H", "2i", 0.4803, 0.743, 0.2004], ["O", "2i", 0.0741, 0.8389, 0.5686], ["O", "2i", 0.112, 0.5288, 0.6142], ["O", "2i", 0.4406, 0.7614, 0.6212], ["N", "2i", 0.0902, 0.9723, 0.9937], ["N", "2i", 0.3227, 0.8824, 0.4146], ["N", "2i", 0.356, 0.5709, 0.4169], ["N", "2i", 0.3422, 0.2174, 0.6051], ["S", "2i", 0.2007, 0.7282, 0.6265]], "relaxed_in": "r²SCAN+rVV10", "starting_structure": "a measured one from the Crystallography Open Database"}, "ground_state": {"method": "r²SCAN+rVV10", "program": "dft", "energy_above_hull_meV_per_atom": 192, "magnetic_order": "none"}, "notes_on_the_results": {"notes": ["Without the coupling, neither edge is a threefold level that lies clear of the other bands, so no split-off energy is given.", "The remaining notes are on the crystal's structure and ground state.", "In our tests on crystals of molecules, so narrow a gap in r²SCAN+rVV10 was typically 25 to 40% narrower than HSE06's, which may itself be too narrow."]}, "run_times": {"this_property": ["r²SCAN single point, 2 runs (70 atoms): 16 s (16 k-points) and 17 s (60 k-points) on 16 vCPUs.", "r²SCAN single point with band energies, 3 runs (70 atoms, 16 k-points): from 26 s (bands at 24 k-points) to 42 s (bands at 30 k-points) on 16 vCPUs (Intel Xeon), summing to 1.7 min.", "r²SCAN+SOC single point with band energies (70 atoms, 16 k-points, with a search for the band edges over many further k-points): 59 s on 16 vCPUs (Intel Xeon).", "Together these used 52 vCPU-minutes."]}}